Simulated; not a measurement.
{"formula": "Sm2OSeF2", "space_group": "P6_3/m", "property": "refractive index and optical absorption", "method": {"name": "r²SCAN by independent particles, moved to HSE06's gap, without excitons, local fields, phonons or spin–orbit coupling", "program": "our DFT code", "known_error": "We have no test with 4f electrons held in the core, and in our tests on 54 other crystals with direct gaps over 1.2 eV, it missed the refractive index measured below the gap by 3% on average."}, "notes": ["The 4f electrons of Sm are held in the core, so every transition from or to them is missing, and the real crystal can absorb light below these onsets.", "The onsets share the error of HSE06's gap. In our tests on six semiconductors with 4f electrons in the core, HSE06's gap was narrower than the measured one, mostly an edge of absorption, by 0.35 eV on average and by up to 0.6.", "The remaining notes are on the crystal's structure and ground state.", "Sm is calculated as trivalent, with its 4f electrons held in the core, so their moment and levels are left out. Its PAW file is pslibrary's, regenerated with an added f projector that was set by agreement with VASP.", "Sm's empty 4f level may really lie below the conduction band, and narrow the gap.", "The gap in r²SCAN is usually too narrow, unless a real 4f level lies inside it."], "structure": {"cell": {"a": 13.617, "c": 3.822}, "sites": [["Sm", "6h", 0.0553, 0.2888, 0.25], ["Sm", "6h", 0.1183, 0.6035, 0.25], ["O", "6h", 0.4269, 0.0147, 0.25], ["Se", "6h", 0.4865, 0.2812, 0.25], ["F", "6h", 0.0669, 0.7522, 0.25], ["F", "6h", 0.2088, 0.1072, 0.25]], "relaxed_in": "r²SCAN", "starting_structure": "a calculated one from the Materials Project"}, "values": {"refractive_index_at_long_wavelengths": 2.13, "electronic_permittivity": 4.52, "refractive_index_at_589_nm": 2.2, "refractive_index_at_589_nm_by_polarisation": {"across c": 2.15, "along c": 2.28}, "birefringence_at_long_wavelengths": 0.102, "birefringence_at_589_nm": 0.124, "abbe_number": 22, "onset_of_direct_absorption_at_1_per_μm_eV": 3.93, "onset_above_band_gap_eV": 0.2, "onset_of_direct_absorption_at_10_per_μm_eV": 4.39, "direct_absorption_at_589_nm_per_μm": 0, "efficiency_of_an_ideal_solar_cell_0.5_μm_thick_by_direct_absorption_percent": 0.1}, "ground_state": {"method": "r²SCAN", "program": "our DFT code", "energy_above_hull_meV_per_atom": 0, "magnetic_order_without_4f_moments": "none"}, "notes_on_the_results": {"notes": ["Every transition is moved up by 0.50 eV, which makes the least direct gap 3.73 eV, as in HSE06. That is also its band gap.", "The transition across r²SCAN's least direct gap, at Γ, is forbidden or nearly so: its Kane energy 2|p|²/m is under 0.01 eV. The first transition at that point whose mean Kane energy is 1 eV or more lies 0.36 eV higher.", "Some polarisation reaches 1 per μm at 3.90 eV, and at 4.04 eV all of them do, a spread of 0.14 eV. By axis, it is first reached at 4.04 eV across c and 3.90 eV along c.", "Up to 11 eV, the mean ε₂, smoothed by 0.1 eV, has peaks of 7.1 at 5.8 eV and 6.3 at 7.3 eV."]}, "run_times": {"this_property": ["Our DFT code, HSE06 single point with band energies (36 atoms, 20 k-points, bands at 5 k-points): 7.6 min on 32 vCPUs (AMD EPYC).", "Our DFT code, r²SCAN single point with independent-particle optics (36 atoms, 32 k-points, 357 bands, k·p interpolation between the k-points): 4.6 min on 4 vCPUs (Intel Xeon).", "Our DFT code, r²SCAN single point with independent-particle optics (36 atoms, 32 k-points, 1 k-point for the optics, 121 empty bands): 93 s on 4 vCPUs (Intel Xeon).", "Together these used 4.5 vCPU-hours."]}}